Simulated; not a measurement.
{"formula": "Bi4Sb3Te", "space_group": "Pm", "property": "surface energy and work function", "of": {"face": "(0 0 1)", "terminations": ["Bi, with SbTe at 1.91 Å beneath it as cut", "Bi, with 2 Sb at 1.73 Å beneath it as cut"]}, "method": {"name": "r²SCAN+rVV10 on a slab", "program": "dft", "known_error": "In our r²SCAN tests, work functions were 0.2 eV too low on average and up to 0.7 (37 faces of 16 crystals), and five elements' mean surface energies within 21% of measurement; compounds' are untested."}, "notes": ["The surface stress is rough: in our test on one face of a metal, it went from 0.8 to 1.9 N/m with the mesh and the thickness.", "The cut parts a slightly buckled plane of atoms, and a face that ends in the whole plane can have very different values.", "The cut breaks 14.5 Bi–Sb (3.09 to 3.40 Å) and 2.9 Bi–Te (3.13 Å) bonds per nm², for the two new faces together.", "The slab's two sides differ, so its energy and stress are their means, and any pair of numbers is in the order of the terminations.", "The slab is bare and stoichiometric. A learned potential (PET-OMat) chose its cut and starting positions, from which r²SCAN+rVV10 relaxed it, with its middle held. A reconstruction may have been missed, and no other thickness was tried.", "The values leave out spin–orbit coupling."], "values": {"mean_surface_energy_J_per_m2": 0.54, "work_function_eV": [4.14, 4.09], "mean_tensile_surface_stress_averaged_over_directions_N_per_m": 0.5, "outer_atoms_move_out_from_slab_middle_A": [{"Bi": -0.35}, {"Bi": -0.25}]}, "structure": {"cell": {"a": 7.84, "b": 4.398, "c": 7.951, "beta": 108.22}, "sites": [["Bi", "1a", 0, 0, 0], ["Bi", "1a", 0.486, 0, 0.4861], ["Bi", "1b", 0.0053, 0.5, 0.5115], ["Bi", "1b", 0.4986, 0.5, 0.0177], ["Sb", "1a", 0.2166, 0, 0.7473], ["Sb", "1a", 0.7163, 0, 0.2472], ["Sb", "1b", 0.2201, 0.5, 0.2475], ["Te", "1b", 0.7153, 0.5, 0.747]], "relaxed_in": "r²SCAN+rVV10", "starting_structure": "a calculated one from the Alexandria database", "slab": {"atoms": 16, "thickness_A": 15.1, "surface_cell": {"a": 4.4, "b": 7.84, "gamma": 90.0}}}, "ground_state": {"method": "r²SCAN+rVV10", "program": "dft", "energy_above_hull_meV_per_atom": 53, "magnetic_order": "none"}, "notes_on_the_results": {"notes": ["Another cut of this face gives 0.52 J/m², as the mean of its two sides.", "Another cut of this face gives 0.46 J/m², as the mean of its two sides."]}, "run_times": {"this_property": ["The learned potential PET-OMat, first guess at the structure, which DFT may not use (8 atoms): 14 s on 4 vCPUs (AMD EPYC).", "The learned potential PET-OMat, screening and relaxations of candidate slabs, 3 runs (at most 112 atoms): from 48 s (1 face) to 2.7 min (13 faces) on 16 vCPUs (AMD EPYC), summing to 4.4 min.", "r²SCAN+rVV10 relaxation in a fixed cell, 7 runs (cell with vacuum): from 32 s (16 atoms, 45 k-points, 6 steps) to 91 s (24 atoms, 36 k-points, 6 steps) on 16 vCPUs (AMD EPYC), summing to 6.9 min.", "r²SCAN+rVV10 single point, 11 runs: from 26 s (16 atoms, 91 k-points, cell with vacuum) to 66 s (32 atoms, 49 k-points, cell with vacuum) on 16 vCPUs, summing to 7.5 min.", "Together these used 5.0 vCPU-hours.", "These runs were for 7 cuts of its faces together."]}}